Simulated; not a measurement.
{"series": "water at one passivated site (at H155, a dangling bond on Ga, backed by three N) in a stack of SiO₂ on the polar faces of GaN, by the passivant", "what_changes": "the passivant", "about": "These values are gathered from the members' own records, and the series may have further members that aren't given here. A pair of members is compared in the methods that have both. The methods disagree on it if two put it in opposite orders, each by more than any stated margin, and it's otherwise too close to tell if one is within that margin. Signs are counted likewise. A percentage is null where the mean size is within the margin. Agreement between methods doesn't show that they're right.", "quantities": [{"quantity": "the barrier from the start, in eV", "methods_and_checks": [{"for": ["Cl"], "about": "Plane-wave PAW DFT, with waves that fade out about a cutoff of 510 eV and end at 561, the one k-point (¼, ¼, ¼) and 0.01 eV of Gaussian smearing. A learned potential proposed each route, and r²SCAN and HSE06 each relaxed its ends and its elastic band, unless a member's note says otherwise. The other hybrids are single points on HSE06's path, and the other functionals on r²SCAN's. Each member has its own lowest route, so the partner atoms can differ, as well as what the series changes. A route has a start and an end. Each is this route's own local minimum, with the reactants or the products side by side, and their lowest form can lie well under it. A site alone was relaxed once from the clean stack's structure, with no search for lower forms. Against 10 measured activation energies of H₂'s reaction with dangling bonds and of the H's loss, with zero-point terms, HSE06 was 0.35 eV off on average (16% of their size). That missed our marks, but beat predicting no change between like cases. The others' mean misses were: HISS 0.36 eV (17%), r²SCAN 0.39 eV (18%). At the Si and Ge of a channel, its barriers counted from H₂ in the gas were on average 0.33 eV too low (21%), and its energies to free an H atom 0.48 eV too high (18%). Some of the measured barriers count from H₂ dissolved in the oxide, which could move that first error by 0.1 eV (6%) either way. Those are all in Si, SiGe, SiC or SiO₂, and no other material's, passivant's or step's energy was checked."}, {"for": ["H"], "about": "Plane-wave PAW DFT, with waves that fade out about a cutoff of 510 eV and end at 561, the one k-point (¼, ¼, ¼) and 0.01 eV of Gaussian smearing. A learned potential proposed each route, and r²SCAN and HSE06 each relaxed its ends and its elastic band, unless a member's note says otherwise. The other hybrids are single points on HSE06's path, and the other functionals on r²SCAN's. Each member has its own lowest route, so the partner atoms can differ, as well as what the series changes. A route has a start and an end. Each is this route's own local minimum, with the reactants or the products side by side, and their lowest form can lie well under it. Against 10 measured activation energies of H₂'s reaction with dangling bonds and of the H's loss, with zero-point terms, HSE06 was 0.35 eV off on average (16% of their size). That missed our marks, but beat predicting no change between like cases. The others' mean misses were: HISS 0.36 eV (17%), r²SCAN 0.39 eV (18%). At the Si and Ge of a channel, its barriers counted from H₂ in the gas were on average 0.33 eV too low (21%), and its energies to free an H atom 0.48 eV too high (18%). Some of the measured barriers count from H₂ dissolved in the oxide, which could move that first error by 0.1 eV (6%) either way. Those are all in Si, SiGe, SiC or SiO₂, and no other material's, passivant's or step's energy was checked."}], "members": [{"member": "Cl", "HSE06": 2.05, "HISS": 2.02, "r²SCAN": 2.01, "r²SCAN+rVV10": 2.03, "RPBE": 1.97}, {"member": "H", "note": "In HSE06 the molecule starts bonded to Ga149, 1.59 eV under the separated parts, so the barrier from the start includes freeing it from there. In HSE06 and r²SCAN the program warned that an end may lie above its minimum, which would make the barrier from it too low. In HSE06 and r²SCAN the path passes a well of at least 0.75 eV, so it is more than one step, and only one of its tops was climbed. In HSE06 and r²SCAN the path dips at least 0.75 eV under its end on that side of the top, so the barrier from that dip is higher.", "HSE06": 2.67, "HISS": 2.93, "r²SCAN": 2.66, "r²SCAN+rVV10": 2.63, "RPBE": 2.66}], "agreement": {"margin": 0.05, "all methods": {"on_each_member's_sign": {"agree": 2, "disagree": 0}, "on_each_pair's_order": {"agree": 1, "disagree": 0}}, "HISS against HSE06": {"on_each_member's_sign": {"agree": 2, "disagree": 0}, "on_each_pair's_order": {"agree": 1, "disagree": 0}, "mean_difference": 0.115, "mean_absolute_difference_as_percent_of_the_mean_size": 6.1, "mean_absolute_difference_in_changes_between_members_as_percent_of_their_mean_size": 46.8}, "r²SCAN against HSE06": {"on_each_member's_sign": {"agree": 2, "disagree": 0}, "on_each_pair's_order": {"agree": 1, "disagree": 0}, "mean_difference": -0.025, "mean_absolute_difference_as_percent_of_the_mean_size": 1.1, "mean_absolute_difference_in_changes_between_members_as_percent_of_their_mean_size": 4.8}, "r²SCAN+rVV10 against HSE06": {"on_each_member's_sign": {"agree": 2, "disagree": 0}, "on_each_pair's_order": {"agree": 1, "disagree": 0}, "mean_difference": -0.03, "mean_absolute_difference_as_percent_of_the_mean_size": 1.3, "mean_absolute_difference_in_changes_between_members_as_percent_of_their_mean_size": 3.2}, "RPBE against HSE06": {"on_each_member's_sign": {"agree": 2, "disagree": 0}, "on_each_pair's_order": {"agree": 1, "disagree": 0}, "mean_difference": -0.045, "mean_absolute_difference_as_percent_of_the_mean_size": 1.9, "mean_absolute_difference_in_changes_between_members_as_percent_of_their_mean_size": 11.3}}}, {"quantity": "the reverse barrier, in eV", "methods_and_checks": [{"for": ["Cl"], "about": "Plane-wave PAW DFT, with waves that fade out about a cutoff of 510 eV and end at 561, the one k-point (¼, ¼, ¼) and 0.01 eV of Gaussian smearing. A learned potential proposed each route, and r²SCAN and HSE06 each relaxed its ends and its elastic band, unless a member's note says otherwise. The other hybrids are single points on HSE06's path, and the other functionals on r²SCAN's. Each member has its own lowest route, so the partner atoms can differ, as well as what the series changes. A route has a start and an end. Each is this route's own local minimum, with the reactants or the products side by side, and their lowest form can lie well under it. A site alone was relaxed once from the clean stack's structure, with no search for lower forms. Against 10 measured activation energies of H₂'s reaction with dangling bonds and of the H's loss, with zero-point terms, HSE06 was 0.35 eV off on average (16% of their size). That missed our marks, but beat predicting no change between like cases. The others' mean misses were: HISS 0.36 eV (17%), r²SCAN 0.39 eV (18%). At the Si and Ge of a channel, its barriers counted from H₂ in the gas were on average 0.33 eV too low (21%), and its energies to free an H atom 0.48 eV too high (18%). Some of the measured barriers count from H₂ dissolved in the oxide, which could move that first error by 0.1 eV (6%) either way. Those are all in Si, SiGe, SiC or SiO₂, and no other material's, passivant's or step's energy was checked."}, {"for": ["H"], "about": "Plane-wave PAW DFT, with waves that fade out about a cutoff of 510 eV and end at 561, the one k-point (¼, ¼, ¼) and 0.01 eV of Gaussian smearing. A learned potential proposed each route, and r²SCAN and HSE06 each relaxed its ends and its elastic band, unless a member's note says otherwise. The other hybrids are single points on HSE06's path, and the other functionals on r²SCAN's. Each member has its own lowest route, so the partner atoms can differ, as well as what the series changes. A route has a start and an end. Each is this route's own local minimum, with the reactants or the products side by side, and their lowest form can lie well under it. Against 10 measured activation energies of H₂'s reaction with dangling bonds and of the H's loss, with zero-point terms, HSE06 was 0.35 eV off on average (16% of their size). That missed our marks, but beat predicting no change between like cases. The others' mean misses were: HISS 0.36 eV (17%), r²SCAN 0.39 eV (18%). At the Si and Ge of a channel, its barriers counted from H₂ in the gas were on average 0.33 eV too low (21%), and its energies to free an H atom 0.48 eV too high (18%). Some of the measured barriers count from H₂ dissolved in the oxide, which could move that first error by 0.1 eV (6%) either way. Those are all in Si, SiGe, SiC or SiO₂, and no other material's, passivant's or step's energy was checked."}], "members": [{"member": "Cl", "HSE06": 0.35, "HISS": 0.33, "r²SCAN": 0.39, "r²SCAN+rVV10": 0.4, "RPBE": 0.32}, {"member": "H", "note": "In HSE06 the molecule starts bonded to Ga149, 1.59 eV under the separated parts, so the barrier from the start includes freeing it from there. In HSE06 and r²SCAN the program warned that an end may lie above its minimum, which would make the barrier from it too low. In HSE06 and r²SCAN the path passes a well of at least 0.75 eV, so it is more than one step, and only one of its tops was climbed. In HSE06 and r²SCAN the path dips at least 0.75 eV under its end on that side of the top, so the barrier from that dip is higher.", "HSE06": 0.39, "HISS": 0.53, "r²SCAN": 0.48, "r²SCAN+rVV10": 0.46, "RPBE": 0.5}], "agreement": {"margin": 0.05, "all methods": {"on_each_member's_sign": {"agree": 2, "disagree": 0}, "on_each_pair's_order": {"agree": 0, "disagree": 0, "too_close_to_tell": 1}}, "HISS against HSE06": {"on_each_member's_sign": {"agree": 2, "disagree": 0}, "on_each_pair's_order": {"agree": 0, "disagree": 0, "too_close_to_tell": 1}, "mean_difference": 0.06, "mean_absolute_difference_as_percent_of_the_mean_size": 21.6, "mean_absolute_difference_in_changes_between_members_as_percent_of_their_mean_size": null}, "r²SCAN against HSE06": {"on_each_member's_sign": {"agree": 2, "disagree": 0}, "on_each_pair's_order": {"agree": 0, "disagree": 0, "too_close_to_tell": 1}, "mean_difference": 0.065, "mean_absolute_difference_as_percent_of_the_mean_size": 17.6, "mean_absolute_difference_in_changes_between_members_as_percent_of_their_mean_size": null}, "r²SCAN+rVV10 against HSE06": {"on_each_member's_sign": {"agree": 2, "disagree": 0}, "on_each_pair's_order": {"agree": 0, "disagree": 0, "too_close_to_tell": 1}, "mean_difference": 0.06, "mean_absolute_difference_as_percent_of_the_mean_size": 16.2, "mean_absolute_difference_in_changes_between_members_as_percent_of_their_mean_size": null}, "RPBE against HSE06": {"on_each_member's_sign": {"agree": 2, "disagree": 0}, "on_each_pair's_order": {"agree": 0, "disagree": 0, "too_close_to_tell": 1}, "mean_difference": 0.04, "mean_absolute_difference_as_percent_of_the_mean_size": 18.9, "mean_absolute_difference_in_changes_between_members_as_percent_of_their_mean_size": null}}}, {"quantity": "the reaction energy, in eV", "methods_and_checks": [{"for": ["Cl"], "about": "Plane-wave PAW DFT, with waves that fade out about a cutoff of 510 eV and end at 561, the one k-point (¼, ¼, ¼) and 0.01 eV of Gaussian smearing. A learned potential proposed each route, and r²SCAN and HSE06 each relaxed its ends and its elastic band, unless a member's note says otherwise. The other hybrids are single points on HSE06's path, and the other functionals on r²SCAN's. Each member has its own lowest route, so the partner atoms can differ, as well as what the series changes. A route has a start and an end. Each is this route's own local minimum, with the reactants or the products side by side, and their lowest form can lie well under it. A site alone was relaxed once from the clean stack's structure, with no search for lower forms. Against 10 measured activation energies of H₂'s reaction with dangling bonds and of the H's loss, with zero-point terms, HSE06 was 0.35 eV off on average (16% of their size). That missed our marks, but beat predicting no change between like cases. The others' mean misses were: HISS 0.36 eV (17%), r²SCAN 0.39 eV (18%). At the Si and Ge of a channel, its barriers counted from H₂ in the gas were on average 0.33 eV too low (21%), and its energies to free an H atom 0.48 eV too high (18%). Some of the measured barriers count from H₂ dissolved in the oxide, which could move that first error by 0.1 eV (6%) either way. Those are all in Si, SiGe, SiC or SiO₂, and no other material's, passivant's or step's energy was checked."}, {"for": ["H"], "about": "Plane-wave PAW DFT, with waves that fade out about a cutoff of 510 eV and end at 561, the one k-point (¼, ¼, ¼) and 0.01 eV of Gaussian smearing. A learned potential proposed each route, and r²SCAN and HSE06 each relaxed its ends and its elastic band, unless a member's note says otherwise. The other hybrids are single points on HSE06's path, and the other functionals on r²SCAN's. Each member has its own lowest route, so the partner atoms can differ, as well as what the series changes. A route has a start and an end. Each is this route's own local minimum, with the reactants or the products side by side, and their lowest form can lie well under it. Against 10 measured activation energies of H₂'s reaction with dangling bonds and of the H's loss, with zero-point terms, HSE06 was 0.35 eV off on average (16% of their size). That missed our marks, but beat predicting no change between like cases. The others' mean misses were: HISS 0.36 eV (17%), r²SCAN 0.39 eV (18%). At the Si and Ge of a channel, its barriers counted from H₂ in the gas were on average 0.33 eV too low (21%), and its energies to free an H atom 0.48 eV too high (18%). Some of the measured barriers count from H₂ dissolved in the oxide, which could move that first error by 0.1 eV (6%) either way. Those are all in Si, SiGe, SiC or SiO₂, and no other material's, passivant's or step's energy was checked."}], "members": [{"member": "Cl", "HSE06": 1.7, "HISS": 1.69, "RPBE": 1.65}, {"member": "H", "note": "In HSE06 the molecule starts bonded to Ga149, 1.59 eV under the separated parts, so the barrier from the start includes freeing it from there. In HSE06 and r²SCAN the program warned that an end may lie above its minimum, which would make the barrier from it too low. In HSE06 and r²SCAN the path passes a well of at least 0.75 eV, so it is more than one step, and only one of its tops was climbed. In HSE06 and r²SCAN the path dips at least 0.75 eV under its end on that side of the top, so the barrier from that dip is higher.", "HSE06": 2.28, "HISS": 2.4, "r²SCAN": 2.18, "r²SCAN+rVV10": 2.17, "RPBE": 2.16}]}, {"quantity": "the top's height over the separated reactants, with the site neutral, any molecule in the gas and any carrier at the band edge of GaN, in eV", "methods_and_checks": [{"for": ["Cl"], "about": "Plane-wave PAW DFT, with waves that fade out about a cutoff of 510 eV and end at 561, the one k-point (¼, ¼, ¼) and 0.01 eV of Gaussian smearing. A learned potential proposed each route, and r²SCAN and HSE06 each relaxed its ends and its elastic band, unless a member's note says otherwise. The other hybrids are single points on HSE06's path, and the other functionals on r²SCAN's. Each member has its own lowest route, so the partner atoms can differ, as well as what the series changes. A route has a start and an end. Each is this route's own local minimum, with the reactants or the products side by side, and their lowest form can lie well under it. A site alone was relaxed once from the clean stack's structure, with no search for lower forms. Against 10 measured activation energies of H₂'s reaction with dangling bonds and of the H's loss, with zero-point terms, HSE06 was 0.35 eV off on average (16% of their size). That missed our marks, but beat predicting no change between like cases. The others' mean misses were: HISS 0.36 eV (17%), r²SCAN 0.39 eV (18%). At the Si and Ge of a channel, its barriers counted from H₂ in the gas were on average 0.33 eV too low (21%), and its energies to free an H atom 0.48 eV too high (18%). Some of the measured barriers count from H₂ dissolved in the oxide, which could move that first error by 0.1 eV (6%) either way. Those are all in Si, SiGe, SiC or SiO₂, and no other material's, passivant's or step's energy was checked."}, {"for": ["H"], "about": "Plane-wave PAW DFT, with waves that fade out about a cutoff of 510 eV and end at 561, the one k-point (¼, ¼, ¼) and 0.01 eV of Gaussian smearing. A learned potential proposed each route, and r²SCAN and HSE06 each relaxed its ends and its elastic band, unless a member's note says otherwise. The other hybrids are single points on HSE06's path, and the other functionals on r²SCAN's. Each member has its own lowest route, so the partner atoms can differ, as well as what the series changes. A route has a start and an end. Each is this route's own local minimum, with the reactants or the products side by side, and their lowest form can lie well under it. Against 10 measured activation energies of H₂'s reaction with dangling bonds and of the H's loss, with zero-point terms, HSE06 was 0.35 eV off on average (16% of their size). That missed our marks, but beat predicting no change between like cases. The others' mean misses were: HISS 0.36 eV (17%), r²SCAN 0.39 eV (18%). At the Si and Ge of a channel, its barriers counted from H₂ in the gas were on average 0.33 eV too low (21%), and its energies to free an H atom 0.48 eV too high (18%). Some of the measured barriers count from H₂ dissolved in the oxide, which could move that first error by 0.1 eV (6%) either way. Those are all in Si, SiGe, SiC or SiO₂, and no other material's, passivant's or step's energy was checked."}], "members": [{"member": "Cl"}, {"member": "H", "note": "In HSE06 the molecule starts bonded to Ga149, 1.59 eV under the separated parts, so the barrier from the start includes freeing it from there. In HSE06 and r²SCAN the program warned that an end may lie above its minimum, which would make the barrier from it too low. In HSE06 and r²SCAN the path passes a well of at least 0.75 eV, so it is more than one step, and only one of its tops was climbed. In HSE06 and r²SCAN the path dips at least 0.75 eV under its end on that side of the top, so the barrier from that dip is higher.", "HSE06": 1.08, "HISS": 1.13, "r²SCAN": 0.86, "r²SCAN+rVV10": 0.62, "RPBE": 1.64}]}]}